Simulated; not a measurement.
{"formula": "BiAlO3", "space_group": "Pmc2_1", "property": "Seebeck coefficient against doping and temperature", "of": {"carriers": "electrons"}, "method": {"name": "Boltzmann equation at a constant relaxation time, on HSE06's bands with spin–orbit coupling, as our own script fitted them to its levels and r²SCAN's", "program": "The DFT code and BoltzTraP2 26.3.1", "known_error": "In our only tests with gaps over 1 eV in r²SCAN, on three oxides and TiCoSb, whose gaps reach 2.2 eV, it fell short of all 14 measured coefficients, typically by a third."}, "notes": ["BoltzTraP2 interpolated the bands from 249 k-points that symmetry leaves distinct, and misses further points near the edges by about 2 meV.", "Each mass is that of one parabolic band with as many electrons and the same conductivity or Seebeck coefficient.", "The values without an axis are for grains of all orientations side by side.", "While one sign of carrier conducts, the coefficient depends on how the relaxation time changes with energy, and not on its length. The second set of values has scattering in proportion to the density of states, which in doped crystals missed measurements by more, nearly always falling short, and sometimes had the wrong sign.", "The highest power factor is sought among the dopings of 10¹⁷ to 10²¹ per cm³ that give the coefficient the carriers' own sign, and leave the Fermi level within 0.5 eV of the gap.", "Doping only moves the Fermi level in the static crystal's bands, which is crude at 10²¹ per cm³. Phonon drag and polarons are left out, and whether the crystal can be so doped or so heated isn't calculated.", "The remaining notes are on the crystal's structure and ground state.", "With spin–orbit coupling a gap in r²SCAN is usually too narrow, so it needn't be nearer the real one than the gap without."], "caution": "Some of these results are doubtful; see the notes after them.", "structure": {"cell": {"a": 3.637, "b": 5.593, "c": 5.75}, "sites": [["Bi", "2a", 0, 0.1952, 0], ["Al", "2b", 0.5, 0.2953, 0.4372], ["O", "2a", 0, 0.2381, 0.3819], ["O", "2b", 0.5, 0.0222, 0.6247], ["O", "2b", 0.5, 0.4635, 0.144]], "relaxed_in": "r²SCAN", "starting_structure": "a calculated one from the Alexandria database"}, "values": {"net_doping_per_cm3": [1e+18, 1e+19, 1e+20, 1e+21], "seebeck_coefficient_microvolt_per_K": {"300 K": [-439, -245, -86, null], "600 K": [-528, -331, -150, -42], "900 K": [-581, -384, -195, -63]}, "seebeck_coefficient_with_scattering_by_density_of_states_microvolt_per_K": {"300 K": [-395, -206, -58, null], "600 K": [-482, -286, -109, -7], "900 K": [-530, -333, -147, -14]}, "seebeck_coefficient_by_axis_microvolt_per_K": {"a": {"300 K": [-445, -250, -87, null], "600 K": [-531, -334, -151, -43], "900 K": [-583, -386, -196, -66]}, "b": {"300 K": [-437, -243, -81, null], "600 K": [-522, -325, -144, -40], "900 K": [-574, -377, -189, -60]}, "c": {"300 K": [-433, -243, -92, null], "600 K": [-532, -336, -156, -42], "900 K": [-587, -390, -201, -64]}}, "conductivity_over_relaxation_time_1e18_per_ohm_m_s": {"300 K": [0.061, 0.6, 6.1, null], "600 K": [0.06, 0.6, 6.0, 49], "900 K": [0.059, 0.59, 5.8, 48]}, "conductivity_over_relaxation_time_by_axis_1e18_per_ohm_m_s": {"a": {"300 K": [0.06, 0.61, 6.3, null], "600 K": [0.062, 0.62, 6.2, 52], "900 K": [0.061, 0.61, 6.1, 51]}, "b": {"300 K": [0.07, 0.7, 6.6, null], "600 K": [0.067, 0.67, 6.4, 48], "900 K": [0.064, 0.64, 6.1, 47]}, "c": {"300 K": [0.052, 0.51, 5.2, null], "600 K": [0.051, 0.51, 5.2, 47], "900 K": [0.052, 0.52, 5.2, 45]}}, "fermi_level_above_the_conduction_band_bottom_eV": {"300 K": [-0.07, 0.0, 0.11, null], "600 K": [-0.19, -0.07, 0.1, 0.49], "900 K": [-0.33, -0.15, 0.06, 0.48]}, "conductivity_mass_in_electron_masses": {"300 K": [0.46, 0.47, 0.47, null], "600 K": [0.47, 0.47, 0.47, 0.58], "900 K": [0.48, 0.48, 0.48, 0.59]}, "seebeck_mass_in_electron_masses": {"300 K": [0.65, 0.65, 0.65, null], "600 K": [0.65, 0.65, 0.66, 0.7], "900 K": [0.66, 0.66, 0.66, 0.72]}, "highest_power_factor_over_relaxation_time_1e10_W_per_m_K2_s": {"300 K": 4.8, "600 K": 13, "900 K": 24}, "doping_at_that_power_factor_per_cm3": {"300 K": 5e+19, "600 K": 1e+20, "900 K": 2e+20}, "seebeck_coefficient_at_that_power_factor_microvolt_per_K": {"300 K": -128, "600 K": -132, "900 K": -138}, "gap_of_these_bands_eV": 3.27}, "ground_state": {"method": "r²SCAN", "program": "dft", "energy_above_hull_meV_per_atom": 59, "magnetic_order": "none"}, "notes_on_the_results": {"notes": ["The bands are r²SCAN's, corrected by a fit to HSE06's own levels at 54 k-points. Near the edges the fit misses a point that is left out of it by about 3 meV, on average.", "The bands have a gap of 3.27 eV, against a gap of 2.66 eV in r²SCAN with spin–orbit coupling.", "Within 0.3 eV of their bottom, the conduction bands have minima at a point near k = (0, 0.5, 0.44) (2 valleys). Here k is in the reciprocal axes of the conventional cell. Valleys with a barrier of under 15 meV between them count as one.", "A null Seebeck coefficient at one doping is where the Fermi level would lie over 0.5 eV beyond the gap, which wasn't calculated.", "The remaining notes are on the crystal's structure and ground state.", "Another structure of this formula, one built by analogy with a form of BiGaO₃, in space group Pcca, lies 13 meV per atom below the crystal.", "Another structure of this formula, a measured one (COD 4002369) in space group R3c, lies 6 meV per atom below the crystal.", "Without spin–orbit coupling, a wide gap in r²SCAN of an oxide of Bi is typically within about 10% of the measured edge of absorption."]}, "run_times": {"this_property": ["r²SCAN+SOC single point with band energies, 5 runs (10 atoms, 72 k-points): from 7 s (bands at 16 k-points) to 14 s (bands at 127 k-points) on 16 vCPUs (Intel Xeon), summing to 57 s.", "r²SCAN+SOC single point with band energies (10 atoms, 72 k-points, bands at 9 k-points): 18 s on 4 vCPUs (Intel Xeon).", "Gaussian-process model of a hybrid's correction to the bands, 3 runs: 1 to 2 s each on 4 vCPUs (AMD EPYC), summing to 5 s.", "HSE06+SOC single point with band energies, 2 runs (10 atoms, 54 k-points, light settings): 44 s (bands at 21 k-points) and 88 s (bands at 17 k-points) on 16 vCPUs (Intel Xeon).", "BoltzTraP2, band interpolation and Boltzmann transport (10 atoms, 12 bands, 249 irreducible k-points): 16 s on 4 vCPUs (AMD EPYC).", "BoltzTraP2, band interpolation and search for valleys (10 atoms, 12 bands, 249 irreducible k-points): 12 s on 4 vCPUs (AMD EPYC).", "Together these used 54 vCPU-minutes."]}}